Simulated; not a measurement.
{"formula": "BaAg2HfSe4", "space_group": "I222", "property": "lattice thermal conductivity", "of": {"temperature_K": 600}, "method": {"name": "the phonons' Boltzmann equation by relaxation times, with three-phonon and isotope scattering, and wave-like tunnelling between branches, on forces from r²SCAN+rVV10", "program": "The DFT code and phono3py 4.13, with our own scripts for the force constants", "known_error": "In our tests near 300 K, some in PBEsol, crystals that were too anharmonic for this method or had imaginary modes came out at 0.3 to 4 times the measured value."}, "notes": ["The crystal is taken as perfectly ordered, and any mixing of its elements on one kind of site, as in a solid solution, would usually lower the conductivity, and greatly if their masses differ widely.", "Wavevectors q are in the reciprocal axes of the conventional cell.", "The values leave out spin–orbit coupling.", "The remaining notes are on the crystal's structure and ground state.", "r²SCAN+rVV10 puts Cu's and Ag's filled d levels too high, so such a compound's gap is typically 0.6 to 1.1 eV too narrow, and can close."], "caution": "Some of these results are doubtful; see the notes after them.", "values": {"conductivity_W_per_m_K": null}, "structure": {"cell": {"a": 6.865, "b": 7.573, "c": 8.509}, "sites": [["Ag", "4i", 0, 0, 0.333], ["Ba", "2b", 0.5, 0, 0], ["Hf", "2d", 0, 0.5, 0], ["Se", "8k", 0.1996, 0.2998, 0.8271]], "relaxed_in": "r²SCAN+rVV10", "starting_structure": "a calculated one from the Alexandria database"}, "ground_state": {"method": "r²SCAN+rVV10", "program": "dft", "energy_above_hull_meV_per_atom": 91, "magnetic_order": "none"}, "notes_on_the_results": {"notes": ["The conductivity isn't settled, since the fitted force constants give imaginary phonons, among them one of 5i cm⁻¹ at the zone-boundary point q = (0, 0, 1) (in the Brillouin zone of I222), with 81% of its kinetic energy on Ag and 15% on Se, which may be the fit's error or a real instability.", "With the imaginary modes simply left out, phono3py gives 0.30 W/(m K) at 600 K, as a mean over directions, with principal values from 0.24 to 0.36. That is by relaxation times and tunnelling, and without four-phonon scattering. It may be far off, and counts as no value. In our test in DFT, five real crystals with modes of up to 110i cm⁻¹ came out at 0.3 to 1.9 times their measured conductivities.", "Its harmonic spectrum, by frozen waves, leaves it unsettled whether any mode is imaginary. The lowest came out at 3i cm⁻¹ at the zone-boundary point q = (0, 0, 1)."]}, "run_times": {"this_property": ["Drawing of randomly displaced supercells: 1 s on 4 vCPUs (AMD EPYC).", "r²SCAN+rVV10 single point, 162 runs: from 9 s (24 atoms, 12 k-points) to 29 s (40 atoms, 16 k-points) on 16 vCPUs (AMD EPYC), summing to 39 min.", "r²SCAN+rVV10 single point, 20 runs (24 atoms, 9 k-points): 22 to 28 s each on 4 vCPUs (AMD EPYC), summing to 8.8 min.", "r²SCAN DFPT permittivity and Born charges with their ground state (8 atoms, 108 k-points, further k-points of its own for the field's response): 54 s on 16 vCPUs (AMD EPYC).", "phono3py, harmonic phonons, after a fit of force constants to given forces (8 atoms, 1,134 q-points): 38 s on 16 vCPUs (Intel Xeon).", "phono3py, phonon Boltzmann transport by relaxation times with three-phonon scattering, after a fit of force constants to given forces (8 atoms, 1,134 q-points): 3.1 min on 16 vCPUs (AMD EPYC).", "Together these used 12 vCPU-hours."]}}